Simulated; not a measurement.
{"series": "Permittivity and gap: a (hkl) superlattice of perovskite SrTiO₃ and BaZrO₃, with 1 and 1 planes of cations in turn, stress-free", "what_changes": "the layers' plane", "about": "These values are gathered from the members' own records, and the series may have further members that aren't given here. A pair of members is compared in the methods that have both. The methods disagree on it if two put it in opposite orders, each by more than any stated margin, and it's otherwise too close to tell if one is within that margin. Signs are counted likewise. A percentage is null where the mean size is within the margin. Agreement between methods doesn't show that they're right.", "quantities": [{"quantity": "1000 over the static permittivity normal to the layers", "methods_and_checks": ["DFT in VASP at 0 K, in small ordered cells, from structures that the learned potential PET-MAD proposed. Each functional has its own relaxations. A ferroelectric cell's permittivity is that of one frozen domain. So a dopant or strain that makes it more polar can lower it here, and yet raise it at room temperature, by bringing the Curie point nearer. No such permittivity has a check against measurements. Of the checks against measurements that bear on such cells, r²SCAN+rVV10 passed 2 and missed 2, as the members' records say. None was of a superlattice. Undoped SrTiO₃ is slightly ferroelectric here in r²SCAN+rVV10 and PBEsol, but not in the LDA, so a change that undoes this can raise its permittivity. The real crystal isn't polar even when cold, because of its ions' quantum motion, which is left out here."], "members": [{"member": "(001)", "note": "By formal charges, its ions' shifts give a polarisation in µC/cm² of 17.2 in r²SCAN+rVV10, 18.3 in PBEsol and 16 in the LDA. Its own record lists a doubt.", "r²SCAN+rVV10": 20.1, "PBEsol": 18.6, "LDA": 20.6}, {"member": "(110)", "note": "By formal charges, its ions' shifts give a polarisation in µC/cm² of 20.6 in r²SCAN+rVV10, 23.6 in PBEsol and 22.9 in the LDA. Its own record lists a doubt.", "r²SCAN+rVV10": 16.7, "PBEsol": 15.9, "LDA": 18.0}, {"member": "(111)", "note": "Its own record lists a doubt.", "r²SCAN+rVV10": 7.6}]}, {"quantity": "1000 over the mean static permittivity", "methods_and_checks": ["DFT in VASP at 0 K, in small ordered cells, from structures that the learned potential PET-MAD proposed. Each functional has its own relaxations. A ferroelectric cell's permittivity is that of one frozen domain. So a dopant or strain that makes it more polar can lower it here, and yet raise it at room temperature, by bringing the Curie point nearer. No such permittivity has a check against measurements. Of the checks against measurements that bear on such cells, r²SCAN+rVV10 passed 2 and missed 2, as the members' records say. None was of a superlattice. Undoped SrTiO₃ is slightly ferroelectric here in r²SCAN+rVV10 and PBEsol, but not in the LDA, so a change that undoes this can raise its permittivity. The real crystal isn't polar even when cold, because of its ions' quantum motion, which is left out here."], "members": [{"member": "(001)", "note": "By formal charges, its ions' shifts give a polarisation in µC/cm² of 17.2 in r²SCAN+rVV10, 18.3 in PBEsol and 16 in the LDA. Its own record lists a doubt.", "r²SCAN+rVV10": 24.3, "PBEsol": 22.5, "LDA": 22.8}, {"member": "(110)", "note": "By formal charges, its ions' shifts give a polarisation in µC/cm² of 20.6 in r²SCAN+rVV10, 23.6 in PBEsol and 22.9 in the LDA. Its own record lists a doubt.", "r²SCAN+rVV10": 20.1, "PBEsol": 19.0, "LDA": 21.3}, {"member": "(111)", "note": "Its own record lists a doubt.", "r²SCAN+rVV10": 7.6, "LDA": 7.0}]}, {"quantity": "the permittivity between fields of ±1 MV/cm normal to the layers", "methods_and_checks": ["DFT in VASP at 0 K, in small ordered cells, from structures that the learned potential PET-MAD proposed. Each functional has its own relaxations. Of the checks against measurements that bear on such cells, r²SCAN+rVV10 passed none and missed 1, as the members' records say. None was of a superlattice."], "members": [{"member": "(001)", "note": "Its own record lists a doubt.", "r²SCAN+rVV10": 49.5, "PBEsol": 53.4, "LDA": 48.7}, {"member": "(110)", "note": "Its own record lists a doubt.", "r²SCAN+rVV10": 59.1, "PBEsol": 62.6, "LDA": 55.2}, {"member": "(111)", "note": "Its own record lists a doubt.", "r²SCAN+rVV10": 95.0, "PBEsol": 114.0, "LDA": 90.9}], "agreement": {"margin": 2.7, "all methods": {"on_each_member's_sign": {"agree": 3, "disagree": 0}, "on_each_pair's_order": {"agree": 3, "disagree": 0}}, "PBEsol against r²SCAN+rVV10": {"on_each_member's_sign": {"agree": 3, "disagree": 0}, "on_each_pair's_order": {"agree": 3, "disagree": 0}, "mean_difference": 8.8, "mean_absolute_difference_as_percent_of_the_mean_size": 13.0, "mean_absolute_difference_in_changes_between_members_as_percent_of_their_mean_size": 34.1}, "LDA against r²SCAN+rVV10": {"on_each_member's_sign": {"agree": 3, "disagree": 0}, "on_each_pair's_order": {"agree": 3, "disagree": 0}, "mean_difference": -2.93, "mean_absolute_difference_as_percent_of_the_mean_size": 4.3}}}, {"quantity": "the gap, in eV", "methods_and_checks": ["DFT in VASP at 0 K, in small ordered cells, from structures that the learned potential PET-MAD proposed. Each functional has its own relaxations, but for the hybrids and any G₀W₀, which are on the r²SCAN+rVV10 structures. Of the checks against measurements that bear on such cells, HSE06 passed 1 and missed none, as the members' records say. None was of a superlattice."], "members": [{"member": "(001)", "note": "Its own record lists a doubt.", "r²SCAN+rVV10": 3.1, "PBEsol": 2.74, "LDA": 2.58, "HSE06": 4.26, "dielectric-dependent hybrid": 4.47}, {"member": "(110)", "note": "Its own record lists a doubt.", "r²SCAN+rVV10": 2.91, "PBEsol": 2.46, "LDA": 2.45, "HSE06": 4.03, "dielectric-dependent hybrid": 4.24}, {"member": "(111)", "note": "Its own record lists a doubt.", "r²SCAN+rVV10": 2.94, "PBEsol": 2.55, "LDA": 2.6, "HSE06": 4.05, "dielectric-dependent hybrid": 4.16}], "agreement": {"margin": 0.02, "all methods": {"on_each_member's_sign": {"agree": 3, "disagree": 0}, "on_each_pair's_order": {"agree": 1, "disagree": 1, "too_close_to_tell": 1}}, "PBEsol against r²SCAN+rVV10": {"on_each_member's_sign": {"agree": 3, "disagree": 0}, "on_each_pair's_order": {"agree": 3, "disagree": 0}, "mean_difference": -0.4, "mean_absolute_difference_as_percent_of_the_mean_size": 13.4, "mean_absolute_difference_in_changes_between_members_as_percent_of_their_mean_size": 47.4}, "LDA against r²SCAN+rVV10": {"on_each_member's_sign": {"agree": 3, "disagree": 0}, "on_each_pair's_order": {"agree": 2, "disagree": 0, "too_close_to_tell": 1}, "mean_difference": -0.44, "mean_absolute_difference_as_percent_of_the_mean_size": 14.7, "mean_absolute_difference_in_changes_between_members_as_percent_of_their_mean_size": 94.7}, "HSE06 against r²SCAN+rVV10": {"on_each_member's_sign": {"agree": 3, "disagree": 0}, "on_each_pair's_order": {"agree": 2, "disagree": 0, "too_close_to_tell": 1}, "mean_difference": 1.13, "mean_absolute_difference_as_percent_of_the_mean_size": 37.9, "mean_absolute_difference_in_changes_between_members_as_percent_of_their_mean_size": 26.3}, "dielectric-dependent hybrid against r²SCAN+rVV10": {"on_each_member's_sign": {"agree": 3, "disagree": 0}, "on_each_pair's_order": {"agree": 2, "disagree": 1}, "mean_difference": 1.31, "mean_absolute_difference_as_percent_of_the_mean_size": 43.8, "mean_absolute_difference_in_changes_between_members_as_percent_of_their_mean_size": 78.9}}}]}